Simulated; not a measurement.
{"series": "Core levels after a step on hydroxylated monoclinic HfO₂(-111), with 2.3 terminal OH and 2.3 bridging OH per nm²: H₂O replaces one NMe₂ of grafted HfCp(NMe₂)₃", "what_changes": "the number of ligands lost to the surface before", "about": "These values are gathered from the members' own records, and the series may have further members that aren't given here. A pair of members is compared in the methods that have both. The methods disagree on it if two put it in opposite orders, each by more than any stated margin, and it's otherwise too close to tell if one is within that margin. Signs are counted likewise. A percentage is null where the mean size is within the margin. Agreement between methods doesn't show that they're right.", "quantities": [{"quantity": "Hf 4f7/2 binding energy from the clean face's vacuum level, in eV", "methods_and_checks": ["Plane-wave PAW DFT in VASP 6.6.1, as the difference of total energies with and without a core hole, corrected on a surface for the hole's periodic images. Each functional takes the same structure, which r²SCAN+rVV10 in our DFT code relaxed, mostly from a learned potential's proposal. Each element's binding energies are tied to one measured line, so the functionals' agreement on their size shows little, and it's their changes between members that test them. The runs have a frozen core, and on our test molecules r²SCAN's 2p shifts of Al, Si, P and S were on average 6 to 7% larger than all-electron PySCF's, by up to 0.6 eV, and some metals' were off by as large a share or more. A small shift whose initial- and final-state parts nearly cancel can be off by a larger one. A member with unlike atoms of an element gives the sort that its note names. Unless the quantity names an element, that atom can be of another element from one member to the next, as the one that binds comes first. Outside metals each face has its own zero, its vacuum level, so a change of binding energy between faces includes that of their potentials, and spectra wouldn't show it as it stands. Members can differ in their site and coverage, and their own records have the known errors."], "members": [{"member": "1", "note": "4f7/2 of Hf in C7H12HfNO, bonded to O, N and 5 C, and to 2 O of the surface; its sort is unchecked against measurements", "r²SCAN": 21.22, "HSE06": 21.16, "PBEsol": 20.91}, {"member": "2", "note": "4f7/2 of Hf in C5H6HfO, bonded to O and 5 C, and to 3 O of the surface; its sort is unchecked against measurements", "r²SCAN": 21.16, "HSE06": 21.1, "PBEsol": 20.85}], "agreement": {"margin": 0.1, "all methods": {"on_each_member's_sign": {"agree": 2, "disagree": 0}, "on_each_pair's_order": {"agree": 0, "disagree": 0, "too_close_to_tell": 1}}, "HSE06 against r²SCAN": {"on_each_member's_sign": {"agree": 2, "disagree": 0}, "on_each_pair's_order": {"agree": 0, "disagree": 0, "too_close_to_tell": 1}, "mean_difference": -0.06, "mean_absolute_difference_as_percent_of_the_mean_size": 0.3, "mean_absolute_difference_in_changes_between_members_as_percent_of_their_mean_size": null}, "PBEsol against r²SCAN": {"on_each_member's_sign": {"agree": 2, "disagree": 0}, "on_each_pair's_order": {"agree": 0, "disagree": 0, "too_close_to_tell": 1}, "mean_difference": -0.31, "mean_absolute_difference_as_percent_of_the_mean_size": 1.5, "mean_absolute_difference_in_changes_between_members_as_percent_of_their_mean_size": null}}}, {"quantity": "O 1s binding energy from the clean face's vacuum level, in eV", "methods_and_checks": ["Plane-wave PAW DFT in VASP 6.6.1, as the difference of total energies with and without a core hole, corrected on a surface for the hole's periodic images. Each functional takes the same structure, which r²SCAN+rVV10 in our DFT code relaxed, mostly from a learned potential's proposal. Each element's binding energies are tied to one measured line, so the functionals' agreement on their size shows little, and it's their changes between members that test them. The runs have a frozen core, and on our test molecules r²SCAN's 2p shifts of Al, Si, P and S were on average 6 to 7% larger than all-electron PySCF's, by up to 0.6 eV, and some metals' were off by as large a share or more. A small shift whose initial- and final-state parts nearly cancel can be off by a larger one. A member with unlike atoms of an element gives the sort that its note names. Unless the quantity names an element, that atom can be of another element from one member to the next, as the one that binds comes first. Outside metals each face has its own zero, its vacuum level, so a change of binding energy between faces includes that of their potentials, and spectra wouldn't show it as it stands. Members can differ in their site and coverage, and their own records have the known errors."], "members": [{"member": "1", "note": "1s of O in C7H12HfNO, bonded to H and Hf, and to Hf of the surface; its sort is unchecked against measurements", "r²SCAN": 537.31, "HSE06": 537.31, "PBEsol": 537.3}, {"member": "2", "note": "1s of O in C5H6HfO, bonded to H and Hf, and to Hf of the surface; its sort is unchecked against measurements", "r²SCAN": 536.55, "HSE06": 536.54, "PBEsol": 536.56}], "agreement": {"margin": 0.1, "all methods": {"on_each_member's_sign": {"agree": 2, "disagree": 0}, "on_each_pair's_order": {"agree": 1, "disagree": 0}}, "HSE06 against r²SCAN": {"on_each_member's_sign": {"agree": 2, "disagree": 0}, "on_each_pair's_order": {"agree": 1, "disagree": 0}, "mean_difference": -0.005, "mean_absolute_difference_as_percent_of_the_mean_size": 0.0, "mean_absolute_difference_in_changes_between_members_as_percent_of_their_mean_size": 1.3}, "PBEsol against r²SCAN": {"on_each_member's_sign": {"agree": 2, "disagree": 0}, "on_each_pair's_order": {"agree": 1, "disagree": 0}, "mean_difference": 0.0, "mean_absolute_difference_as_percent_of_the_mean_size": 0.0, "mean_absolute_difference_in_changes_between_members_as_percent_of_their_mean_size": 2.6}}}, {"quantity": "C 1s binding energy from the clean face's vacuum level, in eV", "methods_and_checks": ["Plane-wave PAW DFT in VASP 6.6.1, as the difference of total energies with and without a core hole, corrected on a surface for the hole's periodic images. Each functional takes the same structure, which r²SCAN+rVV10 in our DFT code relaxed, mostly from a learned potential's proposal. Each element's binding energies are tied to one measured line, so the functionals' agreement on their size shows little, and it's their changes between members that test them. The runs have a frozen core, and on our test molecules r²SCAN's 2p shifts of Al, Si, P and S were on average 6 to 7% larger than all-electron PySCF's, by up to 0.6 eV, and some metals' were off by as large a share or more. A small shift whose initial- and final-state parts nearly cancel can be off by a larger one. A member with unlike atoms of an element gives the sort that its note names. Unless the quantity names an element, that atom can be of another element from one member to the next, as the one that binds comes first. Outside metals each face has its own zero, its vacuum level, so a change of binding energy between faces includes that of their potentials, and spectra wouldn't show it as it stands. Members can differ in their site and coverage, and their own records have the known errors."], "members": [{"member": "1", "note": "1s of C in C7H12HfNO, bonded to 3 H and N; its sort is unchecked against measurements", "r²SCAN": 290.16, "HSE06": 290.2, "PBEsol": 290.1}, {"member": "2", "note": "1s of C in C5H6HfO, bonded to H, 2 C and Hf; its sort is unchecked against measurements", "r²SCAN": 289.74, "HSE06": 289.85, "PBEsol": 289.77}], "agreement": {"margin": 0.1, "all methods": {"on_each_member's_sign": {"agree": 2, "disagree": 0}, "on_each_pair's_order": {"agree": 1, "disagree": 0}}, "HSE06 against r²SCAN": {"on_each_member's_sign": {"agree": 2, "disagree": 0}, "on_each_pair's_order": {"agree": 1, "disagree": 0}, "mean_difference": 0.075, "mean_absolute_difference_as_percent_of_the_mean_size": 0.0, "mean_absolute_difference_in_changes_between_members_as_percent_of_their_mean_size": 16.7}, "PBEsol against r²SCAN": {"on_each_member's_sign": {"agree": 2, "disagree": 0}, "on_each_pair's_order": {"agree": 1, "disagree": 0}, "mean_difference": -0.015, "mean_absolute_difference_as_percent_of_the_mean_size": 0.0, "mean_absolute_difference_in_changes_between_members_as_percent_of_their_mean_size": 21.4}}}, {"quantity": "shift from the substrate's own line, of a surface atom that the species has changed, in eV", "methods_and_checks": ["Plane-wave PAW DFT in VASP 6.6.1, as the difference of total energies with and without a core hole, corrected on a surface for the hole's periodic images. Each functional takes the same structure, which r²SCAN+rVV10 in our DFT code relaxed, mostly from a learned potential's proposal. Each element's binding energies are tied to one measured line, so the functionals' agreement on their size shows little, and it's their changes between members that test them. The runs have a frozen core, and on our test molecules r²SCAN's 2p shifts of Al, Si, P and S were on average 6 to 7% larger than all-electron PySCF's, by up to 0.6 eV, and some metals' were off by as large a share or more. A small shift whose initial- and final-state parts nearly cancel can be off by a larger one. A member with unlike atoms of an element gives the sort that its note names. Unless the quantity names an element, that atom can be of another element from one member to the next, as the one that binds comes first. Outside metals each face has its own zero, its vacuum level, so a change of binding energy between faces includes that of their potentials, and spectra wouldn't show it as it stands. Members can differ in their site and coverage, and their own records have the known errors."], "members": [{"member": "1", "note": "4f7/2 of surface Hf bonded to 6 O, and to O of the species; its sort is unchecked against measurements", "r²SCAN": 0.17, "HSE06": 0.18, "PBEsol": 0.16}, {"member": "2", "note": "4f7/2 of surface Hf bonded to 6 O, and to O of the species; its sort is unchecked against measurements", "r²SCAN": 0.1, "HSE06": 0.11, "PBEsol": 0.08}], "agreement": {"margin": 0.1, "all methods": {"on_each_member's_sign": {"agree": 1, "disagree": 0, "too_close_to_tell": 1}, "on_each_pair's_order": {"agree": 0, "disagree": 0, "too_close_to_tell": 1}}, "HSE06 against r²SCAN": {"on_each_member's_sign": {"agree": 1, "disagree": 0, "too_close_to_tell": 1}, "on_each_pair's_order": {"agree": 0, "disagree": 0, "too_close_to_tell": 1}, "mean_difference": 0.01, "mean_absolute_difference_as_percent_of_the_mean_size": 7.4, "mean_absolute_difference_in_changes_between_members_as_percent_of_their_mean_size": null}, "PBEsol against r²SCAN": {"on_each_member's_sign": {"agree": 1, "disagree": 0, "too_close_to_tell": 1}, "on_each_pair's_order": {"agree": 0, "disagree": 0, "too_close_to_tell": 1}, "mean_difference": -0.015, "mean_absolute_difference_as_percent_of_the_mean_size": 11.1, "mean_absolute_difference_in_changes_between_members_as_percent_of_their_mean_size": null}}}]}